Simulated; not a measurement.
{"formula": "Mg5TiAu6", "space_group": "Immm", "property": "relaxed structure and formation energy", "method": {"name": "r²SCAN", "program": "our DFT code", "known_error": "On alloys and other crystals with few anions or none in our tests, it missed measured formation enthalpies by 0.05 eV per atom and volumes by 1.5% on average. Its competing phases and elements may have used any of our builds. Put on one zero, their energies agreed within 0.13 meV per atom in nine of ten, but about one magnetic run in fifty ended in another state."}, "notes": ["A learned potential took the relaxation's first steps, and DFT finished it. No distortion of lower symmetry was looked for, except any that an order of spins or orbitals brings, so the crystal may be unstable against one.", "The values with spin–orbit coupling rest on a further run, with no atom moved and the spins started along c. All the others leave it out. In our tests on six compounds, our DFT code and VASP differed by 0.01 eV per atom on average in the coupling's effect on the formation energy.", "The hull is built from a list of measured and predicted phases of these elements, in the same method. Most of those were relaxed by a learned potential and then loosely by DFT, which in a few left the potential's cell as it was.", "In our tests the cohesive energies of 22 transition metals missed by 0.4 eV per atom on average, and a compound carries its elements' errors in proportion.", "The states at the Fermi level are averaged over about 0.1 eV.", "A label such as Mg1 counts that element's sites, in the structure's order.", "The formation energy is relative to hcp Mg, ω-Ti (lower in r²SCAN than its usual form) and fcc Au.", "Our list of phases has no other structure of this formula, so none was compared."], "caution": "Some of these results are doubtful; see the notes after them.", "values": {"formation_energy_eV_per_atom": -0.566, "energy_above_hull_meV_per_atom": 22, "cohesive_energy_eV_per_atom": 3.38, "band_gap_eV": 0.0, "states_at_fermi_level_per_eV_per_atom": 0.42, "unenhanced_sommerfeld_coefficient_mJ_per_K2_per_mol_of_atoms": 0.98, "density_g_per_cm3": 10.7, "volume_Å3_per_atom": 17.48, "magnetic_order": "ferromagnetic", "kind_of_order_is_decided_in_this_method": true, "net_moment_μB_per_formula_unit": 0.46, "formation_energy_with_spin_orbit_eV_per_atom": -0.582, "band_gap_with_spin_orbit_eV": 0.0, "states_at_fermi_level_with_spin_orbit_per_eV_per_atom": 0.41, "dimensions_of_bonding": 3, "is_polar": false, "nearest_neighbours_Å": {"Ti–Au": 2.76, "Mg–Au": 2.79}, "neighbours": {"Mg1": "8 Au (4 at 2.79 and 4 at 2.90 Å), 4 Mg at 3.26 Å and 2 Ti at 3.27 Å", "Mg2": "8 Au (4 at 2.82, 2 at 2.83 and 2 at 2.86 Å) and 4 Mg (2 at 3.23 and 2 at 3.27 Å)", "Mg3": "8 Au (4 at 2.85 and 4 at 2.89 Å) and 6 Mg (2 at 3.23, 2 at 3.26 and 2 at 3.27 Å)", "Ti": "8 Au at 2.76 Å and 6 Mg (2 at 3.27 and 4 at 3.32 Å)", "Au1": "2 Ti at 2.76 Å, 6 Mg (2 at 2.83, 2 at 2.89 and 2 at 2.90 Å) and 5 Au (1 at 3.04 and 4 at 3.22 Å)", "Au2": "1 Ti at 2.76 Å, 7 Mg at 2.79 to 2.89 Å and 3 Au (1 at 3.21 and 2 at 3.22 Å)"}, "lowest_mixture_of_other_formulas": [{"formula": "MgAu", "space_group": "Pm-3m", "share_of_atoms": 0.833, "formation_energy_eV_per_atom": -0.61, "structure_is_from": "the Materials Project"}, {"formula": "TiAu", "space_group": "Pmma", "share_of_atoms": 0.167, "formation_energy_eV_per_atom": -0.478, "structure_is_from": "the Materials Project"}], "energy_above_that_mixture_meV_per_atom": 22}, "structure": {"cell": {"a": 4.614, "b": 6.543, "c": 13.896}, "sites": [["Mg", "2a", 0, 0, 0], ["Mg", "4i", 0, 0, 0.3283], ["Mg", "4j", 0.5, 0, 0.1657], ["Ti", "2d", 0.5, 0, 0.5], ["Au", "4h", 0, 0.2323, 0.5], ["Au", "8l", 0, 0.2545, 0.1612]], "relaxed_in": "r²SCAN", "before_relaxation": {"source": "a calculated one from the Alexandria database", "space_group": "Immm", "cell": {"a": 4.647, "b": 6.622, "c": 13.991}, "sites": [["Mg", "2a", 0, 0, 0], ["Mg", "4i", 0, 0, 0.3289], ["Mg", "4j", 0.5, 0, 0.1663], ["Ti", "2d", 0.5, 0, 0.5], ["Au", "4h", 0, 0.2333, 0.5], ["Au", "8l", 0, 0.2525, 0.1612]]}}, "notes_on_the_results": {"notes": ["DFT often gives a metal weak moments that the real one lacks, so this one's may not be real."]}, "run_times": {"relaxation_and_ground_state": ["The learned potential PET-MAD, first guess at the structure, which DFT may not use (12 atoms): 10 s on 4 vCPUs (AMD EPYC).", "Our DFT code, r²SCAN single point, 5 runs (12 atoms): from 12 s (160 k-points, light settings) to 26 s (160 k-points, spin-polarised, light settings) on 4 vCPUs (AMD EPYC), summing to 96 s.", "Our DFT code, r²SCAN single point, 13 runs: from 10 s (12 atoms, 480 k-points) to 73 s (24 atoms, 120 k-points, spin-polarised, light settings) on 16 vCPUs, summing to 5.9 min.", "Our DFT code, r²SCAN relaxation, 3 runs (12 atoms): from 12 s (200 k-points, 5 steps) to 32 s (480 k-points, spin-polarised, 4 steps) on 16 vCPUs (AMD EPYC), summing to 58 s.", "Our DFT code, r²SCAN single point with band energies (12 atoms, 432 k-points, bands at 175 k-points, spin-polarised): 2.3 min on 16 vCPUs (Intel Xeon).", "Our DFT code, r²SCAN single point with density of states (12 atoms, 135 k-points, 1,080-point k-mesh for the density of states, spin-polarised): 17 s on 16 vCPUs (AMD EPYC).", "Our DFT code, r²SCAN+SOC single point with density of states (12 atoms, 135 k-points, 1,080-point k-mesh for the density of states): 56 s on 16 vCPUs (AMD EPYC).", "Together these used 2.9 vCPU-hours."]}}